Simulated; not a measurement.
{"formula": "C14H28CdN2O12S2", "space_group": "P-1", "property": "Bader charges", "method": {"name": "r²SCAN+rVV10, with Bader's analysis of the density", "program": "our DFT code", "known_error": "In our tests on over 100 crystals, our DFT code's and VASP's mean charges of an element differed by 0.01 e in the median, and by about 0.3 e at most, in perchlorates, where our DFT code's match a calculation with all the electrons."}, "notes": ["Sites are numbered by element in the order of the structure's list, and are given only where an element's atoms differ by 0.05 e or more.", "A Bader charge is not an oxidation state: in a salt it's usually smaller, and in an alloy it also counts how the atoms share the space.", "Our own script averages the atoms' charges, and gives any maximum of the density on a bond between two like atoms of a non-metal or metalloid to those atoms.", "The remaining notes are on the crystal's structure and ground state.", "In a crystal of molecules, the gap in r²SCAN+rVV10 was typically 35 to 45% narrower than by G₀W₀ in our tests."], "structure": {"cell": {"a": 6.639, "b": 8.115, "c": 10.872, "alpha": 81.67, "beta": 78.04, "gamma": 74.85}, "sites": [["N", "2i", 0.3116, 0.5967, 0.8124], ["H", "2i", 0.006, 0.5768, 0.5816], ["H", "2i", 0.0773, 0.2149, 0.6038], ["H", "2i", 0.1626, 0.6784, 0.8283], ["H", "2i", 0.1613, 0.9756, 0.3007], ["H", "2i", 0.1865, 0.6493, 0.0999], ["H", "2i", 0.2508, 0.422, 0.7096], ["H", "2i", 0.3079, 0.1541, 0.8839], ["H", "2i", 0.3198, 0.5023, 0.8872], ["H", "2i", 0.3766, 0.7425, 0.0531], ["H", "2i", 0.3938, 0.9735, 0.8333], ["H", "2i", 0.4226, 0.667, 0.8098], ["H", "2i", 0.4283, 0.256, 0.4321], ["H", "2i", 0.5156, 0.4452, 0.6759], ["H", "2i", 0.4831, 0.9571, 0.388], ["Cd", "1a", 0, 0, 0], ["C", "2i", 0.0645, 0.776, 0.4342], ["C", "2i", 0.1116, 0.6587, 0.5371], ["C", "2i", 0.1982, 0.8835, 0.3802], ["C", "2i", 0.2953, 0.6452, 0.5849], ["C", "2i", 0.349, 0.5143, 0.6928], ["C", "2i", 0.379, 0.8733, 0.4297], ["C", "2i", 0.4284, 0.754, 0.5309], ["O", "2i", 0.0882, 0.1746, 0.1242], ["O", "2i", 0.1258, 0.4558, 0.1464], ["O", "2i", 0.2223, 0.7592, 0.0664], ["O", "2i", 0.2655, 0.067, 0.8477], ["O", "2i", 0.3529, 0.295, 0.9763], ["O", "2i", 0.4003, 0.2047, 0.193], ["S", "2i", 0.2409, 0.2839, 0.1114]], "relaxed_in": "r²SCAN+rVV10", "starting_structure": "a measured one from the Crystallography Open Database"}, "values": {"mean_charges_e": {"N": -1.16, "H": 0.32, "Cd": 1.46, "C": 0.01, "O": -1.37, "S": 4.06}, "charges_of_unlike_sites_e": {"H1": 0.06, "H2": 0.05, "H3": 0.51, "H4": 0.09, "H5": 0.65, "H6": 0.07, "H7": 0.63, "H8": 0.5, "H9": 0.64, "H10": 0.64, "H11": 0.51, "H12": 0.05, "H13": 0.07, "H14": 0.06, "C1": -0.04, "C2": -0.05, "C3": -0.03, "C4": -0.03, "C5": 0.29, "C6": -0.04, "C7": -0.06, "O1": -1.42, "O2": -1.43, "O3": -1.28, "O4": -1.24, "O5": -1.42, "O6": -1.42}, "mean_basin_volumes_Å3": {"N": 13.0, "H": 4.4, "Cd": 14.7, "C": 11.1, "O": 17.8, "S": 3.6}}, "ground_state": {"method": "r²SCAN+rVV10", "program": "our DFT code", "energy_above_hull_meV_per_atom": 122, "magnetic_order": "none"}, "run_times": {"this_property": ["Our DFT code, r²SCAN+rVV10 single point with Bader charges (59 atoms, 72 k-points): 36 s on 16 vCPUs (AMD EPYC)."]}}